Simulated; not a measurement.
{"formula": "Zr2C", "space_group": "P4_2/mnm", "property": "plasma frequency and Fermi velocity", "method": {"name": "r²SCAN", "program": "The DFT code and BoltzTraP2 26.3.1", "known_error": "In our tests on 28 metals, its plasma frequencies missed the measured ones by 13% in the median and were mostly too high, most of all in the magnets Fe and FeSn, at 1.7 and 2.6 times the measured."}, "notes": ["BoltzTraP2 interpolated the bands from 195 irreducible k-points. The sums over the Fermi surface are at 300 K, without spin–orbit coupling. The plasma frequency is Drude's, unscreened. All electrons are taken to have one mean free path λ, which isn't calculated. Correlations that make electrons heavier are left out."], "values": {"plasma_frequency_eV": 3.99, "rms_fermi_velocity_1e5_m_per_s": 4.08, "resistivity_times_mean_free_path_1e-16_ohm_m2": 13.3, "lowest_plasma_frequency_eV": 3.76, "highest_plasma_frequency_eV": 4.41, "resistivity_times_mean_free_path_along_best_axis_1e-16_ohm_m2": 11.0, "resistivity_times_mean_free_path_along_worst_axis_1e-16_ohm_m2": 14.9}, "structure": {"cell": {"a": 5.503, "c": 3.407}, "sites": [["Zr", "4f", 0.2979, 0.2979, 0], ["C", "2a", 0, 0, 0]], "relaxed_in": "r²SCAN", "starting_structure": "a calculated one from the Alexandria database"}, "ground_state": {"method": "r²SCAN", "program": "dft", "energy_above_hull_meV_per_atom": 70, "magnetic_order": "none"}, "notes_on_the_results": {"notes": ["The plasma frequency is 3.76 eV in the ab plane and 4.41 along c, with a root mean square of 3.99. On their own k-mesh, these sums have 0.63 states per eV and atom at the Fermi level.", "The resistivity times λ is 14.9 × 10⁻¹⁶ Ω m² in the ab plane and 11.0 along c, with a harmonic mean of 13.3.", "The remaining notes are on the crystal's structure and ground state.", "The crystal lies 70 meV per atom above another structure of this formula, one built by analogy with a form of Ti₂C, in space group Fd-3m."]}, "run_times": {"this_property": ["r²SCAN single point with band energies, 3 runs (6 atoms, 400 k-points): from 10 s (bands at 80 k-points) to 15 s (bands at 320 k-points) on 4 vCPUs (AMD EPYC), summing to 37 s.", "BoltzTraP2, band interpolation and Boltzmann transport, 2 runs (6 atoms, 4 bands): 4 s (80 irreducible k-points) and 4 s (195 irreducible k-points) on 4 vCPUs (AMD EPYC).", "Together these used 3.0 vCPU-minutes."]}}